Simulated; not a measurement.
{"formula": "Mg3MoN4", "space_group": "Pmn2_1", "property": "surface energy and band edges", "of": {"face": "(0 1 0)", "termination": "Mg2N2, with MgMoN at 0.92 Å beneath it as cut"}, "method": {"name": "r²SCAN on a slab, with HSE06 for the band edges that are marked so", "program": "dft", "known_error": "In our tests on ten faces, ionisation energies were on average 0.4 eV off in HSE06 and 0.8 in r²SCAN, and up to 1.1 and 1.7 too low (MgO), and seven faces' affinities 0.3 and 0.4 eV off on average, and up to 0.9 and 1.2; the surface energy is untested."}, "notes": ["The band edges are the crystal's own, and leave out the face's states in the gap.", "The cut breaks 11.4 Mg–N (2.08 Å) bonds per nm², for the two new faces together.", "The slab is bare and stoichiometric. A learned potential (PET-OMat) chose its cut and starting positions, from which r²SCAN relaxed it, with its middle held. A reconstruction may have been missed.", "The remaining notes are on the crystal's structure and ground state.", "The gap in r²SCAN is typically 20 to 30% too narrow, by our tests."], "caution": "The crystal's structure or ground state is in some doubt; see the notes after the results.", "values": {"surface_energy_J_per_m2": 1.22, "ionisation_energy_eV": 5.12, "electron_affinity_eV": 1.66, "ionisation_energy_hse06_eV": 5.58, "electron_affinity_hse06_eV": 1.33, "gap_at_face_eV": 3.11, "filled_surface_states_above_valence_top_eV": 0.35, "tensile_surface_stress_averaged_over_directions_N_per_m": -0.8, "outer_atoms_move_out_from_slab_middle_A": {"N": -0.06, "Mg": -0.23}}, "structure": {"cell": {"a": 6.726, "b": 5.816, "c": 5.229}, "sites": [["Mg", "2a", 0, 0.1612, 0], ["Mg", "4b", 0.2476, 0.3309, 0.4993], ["Mo", "2a", 0, 0.8293, 0.4906], ["N", "2a", 0, 0.1351, 0.5969], ["N", "2a", 0, 0.8266, 0.1381], ["N", "4b", 0.2305, 0.6774, 0.5976]], "relaxed_in": "r²SCAN", "starting_structure": "a calculated one from the Materials Project", "slab": {"atoms": 48, "thickness_A": 17.4, "surface_cell": {"a": 5.23, "b": 6.73, "gamma": 90.0}}}, "ground_state": {"method": "r²SCAN", "program": "dft", "energy_above_hull_meV_per_atom": 0, "magnetic_order": "none"}, "notes_on_the_results": {"notes": ["The remaining notes are on the crystal's structure and ground state.", "Learned potentials relaxed some other structures of this formula and put them higher, and DFT didn't calculate them, so one may still be lower."]}, "run_times": {"this_property": ["The learned potential PET-OMat, first guess at the structure, which DFT may not use (16 atoms): 12 s on 4 vCPUs (AMD EPYC).", "The learned potential PET-OMat, screening and relaxations of candidate slabs, 3 runs (at most 128 atoms): from 75 s (1 face) to 9.1 min (13 faces) on 16 vCPUs (AMD EPYC), summing to 12 min.", "r²SCAN relaxation in a fixed cell, 2 runs (cell with vacuum): 33 s (32 atoms, 12 k-points, 4 steps) and 49 s (48 atoms, 8 k-points, 5 steps) on 4 vCPUs.", "r²SCAN relaxation in a fixed cell, 5 runs (cell with vacuum): from 14 s (32 atoms, 9 k-points, 5 steps) to 82 s (48 atoms, 42 k-points, 4 steps) on 16 vCPUs (AMD EPYC), summing to 3.8 min.", "r²SCAN single point, 10 runs: from 6 s (16 atoms, 72 k-points) to 2.8 min (48 atoms, 12 k-points, cell with vacuum) on 4 vCPUs, summing to 8.2 min.", "r²SCAN single point, 6 runs: from 21 s (32 atoms, 25 k-points, cell with vacuum) to 1.7 min (48 atoms, 90 k-points, cell with vacuum) on 16 vCPUs (AMD EPYC), summing to 5.0 min.", "r²SCAN single point with band energies, 3 runs (bands at 22 k-points, cell with vacuum): from 42 s (48 atoms, 12 k-points) to 1.8 min (48 atoms, 90 k-points) on 16 vCPUs (AMD EPYC), summing to 3.8 min.", "r²SCAN single point with band energies (16 atoms, 36 k-points, bands at 1 k-point): 8 s on 4 vCPUs (AMD EPYC).", "HSE06 single point with band energies (16 atoms, 36 k-points, bands at 6 k-points): 28 s on 16 vCPUs (AMD EPYC).", "HSE06 single point, 3 runs (cell with vacuum): from 2.9 min (32 atoms, 6 k-points) to 11 min (48 atoms, 6 k-points) on 16 vCPUs (AMD EPYC), summing to 22 min.", "Together these used 13 vCPU-hours.", "These runs were for 3 cuts of its faces together."]}}